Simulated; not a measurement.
{"material": "I4/mmm VNi₃(112) on P6/mmm VB₂(10-11)", "family": "joints between two conductors", "design": {"substrate": "VB2", "film": "VNi3", "fit": 1}, "method": "One abrupt interface between two stoichiometric slabs in vacuum, at 0 K, with the film strained to the substrate. Indices are on the axes of each space group's standard setting. Each crystal was relaxed beforehand in r²SCAN+rVV10 in VASP. The learned potential PET-MAD ranked its faces and endings, and with D3 chose the arrangement, and but for magnetic metals and some other magnets set the film's thinning and inner displacements and each slab's far face, which DFT holds as they are. r²SCAN+rVV10 in our DFT code (PAW, 480 eV, dipole correction) relaxed up to 6 Å on each side of the interface, and the same atoms of each slab alone, for up to three pairs of endings. The values are those of the pair with the highest work of separation less the cost of its two cuts, which is the potential's less what the bare slabs gain in DFT.", "check_against_measurements": {"summary": "The works were compared with published values for 30 pairs. The 6 pairs of solid elements, whose values rest on estimated surface energies, were 0.27 J/m² off (root mean square), but the 24 of a metal on a carbide, nitride or boride, mostly measured as liquid drops and then raised by 28% (the median by which the solid metals' calculated surface energies exceed their liquids' measured surface tensions), were 1.3 J/m² too high on average, and their differences hardly beat predicting none (1.15 against 1.26 J/m²). The work functions of 41 faces, nearly all of elements, were 0.31 eV off, and 0.11 eV too low on average. Works between other compounds, and the distance, are unchecked. About a fifth of the library was added after this comparison: most of its magnets, ordered alloys and semimetals, every crystal of over 24 atoms, and those with Pr, Nd or a noble gas.", "properties": {"work of separation": {"bar": "missed, with an error in a change of 1.18 J/m², against a bar of 0.45 and 1.44 for predicting no change", "least_change_taken_as_resolved": "1.45 J/m²"}, "contact potential": {"bar": "missed, with an error in a change of 0.41 eV, against a bar of 0.30 and 0.82 for predicting no change", "least_change_taken_as_resolved": "0.45 eV"}}}, "warnings": ["Nothing tests how far the two crystals would react in time, or whether this interface could be grown. Other faces, endings or oxygen contents can give very different values."], "substrate": {"formula": "VB2", "space_group": "P6/mmm", "lattice_lengths_A": [2.986, 2.986, 3.008], "face": "(10-11)", "cells_in_the_ending": 1, "outer_planes_before_relaxing": "B, V at 0.3 Å, B at 0.7 Å, B at 2.0 Å", "on_the_relaxed_bare_face": "each element's outermost atom lies at a depth of 0.0 Å for B and 0.4 Å for V", "bare_work_function_eV": 4.73}, "film": {"formula": "VNi3", "space_group": "I4/mmm", "lattice_lengths_A": [3.484, 3.484, 7.109], "face": "(112)", "cells_in_the_ending": 1, "outer_planes_before_relaxing": "VNi₃, VNi₃ at 2.0 Å", "on_the_relaxed_bare_face": "each element's outermost atom lies at a depth of 0.0 Å for Ni and 0.1 Å for V", "note": "The lattice lengths are the unstrained crystal's, and the bare levels the strained film's.", "bare_work_function_eV": 5.2}, "fit": "4 cells of VNi₃(112) on 7 of VB₂(10-11), with [11-1] along [2-1-1-3], in 82.9 Å² and 222 atoms; the film is strained by +1.6% and −4.2% in the plane and +1.0% along its normal", "values": {"work_of_separation_J_per_m2": 4.34, "shortest_distance_across_A": 1.95, "contact_potential_eV": 0.47}, "standard_errors": {}, "definitions": {"work_of_separation_J_per_m2": "The energy to part the interface into two relaxed slabs, with the film still strained.", "shortest_distance_across_A": "The shortest distance between an atom of the substrate and one of the film.", "contact_potential_eV": "The film's work function less the substrate's, on the bare faces that join."}, "search": ["the learned potential PET-MAD, with D3's dispersion, relaxed 32 placings, and has a work of separation of 4.79 J/m² for this one", "VB₂ ends, before relaxing and in one cell of its face, in B, V at 0.3 Å, B at 0.7 Å, B at 2.0 Å", "VNi₃ ends, before relaxing and in one cell of its face, in VNi₃, VNi₃ at 2.0 Å"], "other_endings": [], "bonding": "shortest distance across 1.95 Å (Ni–B, the film's atom first); contacts within 1.17 times their covalent radii and 0.7 Å of both atoms' shortest: Ni–B 18.1 per nm² at 1.95–2.37 Å, V–B 10.9 per nm² at 2.11–2.65 Å, Ni–V 13.3 per nm² at 2.39–2.72 Å, V–V 4.8 per nm² at 2.41–3.08 Å", "structure": {"cell_A": [[1.493, 3.967, 0.0], [-17.914, 7.933, 0.0], [0.0, 0.0, 35.84]], "symbols": "B V B B V B B V B B V B B V B B V B B V B B V B B V B B V B B V B B V B B V B B V B B V B B V B B V B B V B B V B B V B B V B B V B B V B B V B B V B B V B B V B B V B B V B B V B B V B B V B B V B B V B B V B B V B B V B B V B B V B B V B B V B B V B V Ni Ni Ni V Ni Ni Ni V Ni Ni Ni V Ni Ni Ni V Ni Ni Ni V Ni Ni Ni V Ni Ni Ni V Ni Ni Ni V Ni Ni Ni V Ni Ni Ni V Ni Ni Ni V Ni Ni Ni V Ni Ni Ni V Ni Ni Ni V Ni Ni Ni V Ni Ni Ni V Ni Ni Ni V Ni Ni Ni V Ni Ni Ni V Ni Ni Ni V Ni Ni Ni V Ni Ni Ni V Ni Ni Ni V Ni Ni Ni", "substrate_atoms": 126, "positions_from_the_learned_potential_A": [[-14.93, 9.15, 6.76], [-16.42, 7.53, 7.18], [-13.43, 9.78, 7.18], [-14.93, 6.87, 8.68], [-14.93, 9.14, 9.05], [-16.42, 7.44, 9.35], [-13.44, 8.56, 10.66], [-14.93, 6.84, 10.98], [-14.93, 9.11, 11.31], [-14.93, 10.23, 12.61], [-13.44, 8.52, 12.91], [-14.93, 6.82, 13.25], [-14.93, 7.94, 14.55], [-14.92, 10.2, 14.86], [-13.43, 8.48, 15.15], [-13.4, 9.6, 16.46], [-14.87, 7.87, 16.75], [-14.85, 10.17, 17.09], [-11.94, 9.15, 6.76], [-13.44, 7.53, 7.18], [-11.94, 5.82, 7.18], [-11.94, 6.87, 8.68], [-11.94, 9.14, 9.05], [-13.44, 7.44, 9.35], [-10.45, 8.56, 10.66], [-11.94, 6.84, 10.98], [-11.94, 9.11, 11.31], [-13.44, 6.26, 12.61], [-10.45, 8.53, 12.9], [-11.94, 6.82, 13.23], [-11.94, 7.94, 14.51], [-13.43, 6.22, 14.85], [-10.45, 8.52, 15.17], [-11.93, 5.62, 16.59], [-11.95, 7.89, 16.67], [-13.41, 6.15, 17.21], [-7.46, 5.18, 6.76], [-7.46, 7.53, 7.18], [-5.97, 5.82, 7.18], [-5.97, 6.87, 8.68], [-7.46, 5.17, 9.05], [-7.46, 7.44, 9.35], [-5.97, 4.59, 10.66], [-5.97, 6.84, 10.98], [-7.46, 5.14, 11.31], [-7.46, 6.26, 12.61], [-5.97, 4.56, 12.92], [-5.97, 6.82, 13.26], [-7.47, 4.0, 14.53], [-7.47, 6.27, 14.86], [-5.98, 4.56, 15.22], [-6.02, 5.68, 16.59], [-7.5, 3.97, 16.68], [-7.55, 6.27, 17.16], [-10.45, 5.18, 6.76], [-10.45, 7.53, 7.18], [-8.96, 5.82, 7.18], [-8.96, 6.87, 8.68], [-10.45, 5.17, 9.05], [-10.45, 7.44, 9.35], [-8.96, 4.59, 10.66], [-8.96, 6.84, 10.98], [-10.45, 5.14, 11.31], [-10.45, 6.26, 12.61], [-8.96, 4.56, 12.91], [-8.96, 6.82, 13.24], [-8.96, 7.95, 14.53], [-10.45, 6.26, 14.84], [-8.97, 4.56, 15.17], [-8.98, 5.67, 16.54], [-8.97, 7.98, 16.71], [-10.44, 6.32, 17.1], [-4.48, 5.18, 6.76], [-5.97, 3.56, 7.18], [-2.99, 5.82, 7.18], [-4.48, 2.91, 8.68], [-4.48, 5.17, 9.05], [-5.97, 3.47, 9.35], [-2.99, 4.59, 10.66], [-4.48, 2.88, 10.98], [-4.48, 5.14, 11.31], [-4.48, 6.26, 12.61], [-2.99, 4.56, 12.94], [-4.48, 2.85, 13.27], [-4.48, 3.98, 14.58], [-4.49, 6.26, 14.9], [-2.99, 4.56, 15.25], [-3.02, 5.62, 16.73], [-4.51, 3.97, 16.77], [-4.56, 6.33, 17.28], [0.0, 1.21, 6.76], [-0.0, 3.56, 7.18], [-16.42, 9.78, 7.18], [-16.42, 10.84, 8.68], [0.0, 1.21, 9.05], [0.0, 3.47, 9.35], [-16.42, 8.56, 10.66], [-16.42, 10.81, 10.98], [0.0, 1.17, 11.31], [-0.0, 2.3, 12.61], [-16.42, 8.53, 12.93], [-16.42, 10.78, 13.26], [-17.9, 7.94, 14.56], [0.02, 2.26, 14.9], [-16.41, 8.5, 15.24], [-16.39, 9.56, 16.68], [-16.41, 11.84, 16.74], [0.02, 2.22, 17.3], [-1.49, 5.18, 6.76], [-2.99, 3.56, 7.18], [-1.49, 1.85, 7.18], [-1.49, 2.91, 8.68], [-1.49, 5.17, 9.05], [-2.99, 3.47, 9.35], [-0.0, 4.59, 10.66], [-1.49, 2.88, 10.98], [-1.49, 5.14, 11.31], [-2.99, 2.3, 12.61], [0.0, 4.56, 12.93], [-1.49, 2.85, 13.27], [-1.5, 3.99, 14.56], [-2.99, 2.28, 14.91], [0.01, 4.54, 15.22], [-1.49, 1.68, 16.58], [-1.46, 3.92, 16.73], [-3.01, 2.25, 17.24], [-14.14, 8.04, 29.02], [-11.9, 7.06, 29.08], [-12.27, 9.52, 29.06], [-14.52, 10.56, 29.05], [-12.33, 5.74, 27.09], [-14.57, 6.72, 27.07], [-14.94, 9.19, 27.04], [-12.71, 8.21, 27.03], [-13.51, 9.37, 25.01], [-11.27, 8.38, 25.02], [-13.14, 6.88, 25.03], [-15.37, 7.89, 25.02], [-11.7, 7.1, 22.98], [-13.93, 8.08, 22.98], [-14.3, 10.56, 23.01], [-12.06, 9.58, 22.98], [-14.36, 6.74, 20.93], [-12.13, 5.79, 20.95], [-12.51, 8.28, 20.93], [-14.72, 9.29, 20.99], [-11.02, 8.5, 18.87], [-13.39, 9.48, 18.49], [-15.2, 7.97, 19.12], [-12.95, 7.02, 18.94], [-0.71, 2.09, 29.02], [-16.37, 9.04, 29.08], [1.17, 3.57, 29.06], [-1.09, 4.61, 29.05], [-16.81, 7.72, 27.09], [-1.14, 0.77, 27.07], [-1.51, 3.24, 27.04], [0.73, 2.26, 27.03], [-0.07, 3.42, 25.01], [-15.75, 10.37, 25.02], [0.3, 0.93, 25.03], [-1.94, 1.94, 25.02], [-16.16, 9.09, 23.02], [-0.51, 2.12, 23.0], [-0.88, 4.58, 22.99], [-16.55, 11.56, 23.0], [-0.93, 0.81, 20.94], [-16.61, 7.79, 21.03], [-16.99, 10.25, 21.0], [-1.29, 3.29, 20.93], [-15.6, 10.48, 19.02], [0.11, 3.54, 18.89], [-1.66, 2.0, 18.69], [-17.38, 8.96, 18.98], [-5.19, 4.07, 29.02], [-2.94, 3.09, 29.08], [-3.31, 5.55, 29.06], [-5.56, 6.59, 29.05], [-3.38, 1.77, 27.09], [-5.62, 2.75, 27.07], [-5.99, 5.22, 27.04], [-3.75, 4.25, 27.03], [-4.55, 5.41, 25.01], [-2.31, 4.42, 25.02], [-4.18, 2.92, 25.03], [-6.41, 3.93, 25.02], [-2.73, 3.1, 23.01], [-4.98, 4.1, 23.02], [-5.36, 6.58, 22.98], [-3.1, 5.6, 23.0], [-5.4, 2.78, 20.98], [-3.14, 1.79, 20.96], [-3.53, 4.25, 21.03], [-5.76, 5.24, 20.98], [-2.14, 4.51, 18.97], [-4.28, 5.36, 19.0], [-6.14, 3.88, 18.88], [-3.91, 2.96, 19.0], [-9.66, 6.05, 29.02], [-7.42, 5.07, 29.08], [-7.79, 7.54, 29.06], [-10.04, 8.58, 29.05], [-7.85, 3.76, 27.09], [-10.09, 4.73, 27.07], [-10.46, 7.2, 27.04], [-8.23, 6.23, 27.03], [-9.03, 7.39, 25.01], [-6.79, 6.4, 25.02], [-8.66, 4.9, 25.03], [-10.89, 5.91, 25.02], [-7.22, 5.09, 23.0], [-9.45, 6.09, 22.99], [-9.83, 8.57, 22.98], [-7.58, 7.58, 22.96], [-9.86, 4.76, 20.93], [-7.65, 3.8, 20.87], [-7.99, 6.22, 20.96], [-10.26, 7.27, 20.96], [-6.45, 6.35, 18.94], [-8.75, 7.39, 19.0], [-10.72, 5.98, 18.99], [-8.45, 5.01, 18.73]], "relaxed_positions_A": [[-14.93, 9.15, 6.76], [-16.42, 7.53, 7.18], [-13.43, 9.78, 7.18], [-14.93, 6.87, 8.68], [-14.93, 9.14, 9.05], [-16.42, 7.44, 9.35], [-13.44, 8.56, 10.66], [-14.93, 6.84, 10.98], [-14.93, 9.11, 11.31], [-14.93, 10.23, 12.61], [-13.44, 8.53, 12.91], [-14.93, 6.82, 13.26], [-14.93, 7.94, 14.57], [-14.93, 10.21, 14.9], [-13.43, 8.49, 15.18], [-13.39, 9.6, 16.49], [-14.87, 7.88, 16.78], [-14.86, 10.18, 17.12], [-11.94, 9.15, 6.76], [-13.44, 7.53, 7.18], [-11.94, 5.82, 7.18], [-11.94, 6.87, 8.68], [-11.94, 9.14, 9.05], [-13.44, 7.44, 9.35], [-10.45, 8.56, 10.66], [-11.94, 6.84, 10.98], [-11.94, 9.11, 11.31], [-13.44, 6.26, 12.61], [-10.45, 8.54, 12.91], [-11.94, 6.82, 13.24], [-11.94, 7.94, 14.54], [-13.44, 6.23, 14.88], [-10.45, 8.52, 15.2], [-11.93, 5.62, 16.63], [-11.94, 7.88, 16.71], [-13.41, 6.16, 17.24], [-7.46, 5.18, 6.76], [-7.46, 7.53, 7.18], [-5.97, 5.82, 7.18], [-5.97, 6.87, 8.68], [-7.46, 5.17, 9.05], [-7.46, 7.44, 9.35], [-5.97, 4.59, 10.66], [-5.97, 6.84, 10.98], [-7.46, 5.14, 11.31], [-7.46, 6.26, 12.61], [-5.97, 4.57, 12.93], [-5.97, 6.82, 13.27], [-7.46, 4.0, 14.55], [-7.47, 6.27, 14.9], [-5.98, 4.57, 15.24], [-6.01, 5.67, 16.64], [-7.51, 3.94, 16.7], [-7.54, 6.25, 17.19], [-10.45, 5.18, 6.76], [-10.45, 7.53, 7.18], [-8.96, 5.82, 7.18], [-8.96, 6.87, 8.68], [-10.45, 5.17, 9.05], [-10.45, 7.44, 9.35], [-8.96, 4.59, 10.66], [-8.96, 6.84, 10.98], [-10.45, 5.14, 11.31], [-10.45, 6.26, 12.61], [-8.96, 4.57, 12.91], [-8.96, 6.83, 13.25], [-8.96, 7.96, 14.55], [-10.45, 6.26, 14.86], [-8.96, 4.57, 15.19], [-8.98, 5.65, 16.58], [-8.96, 7.96, 16.73], [-10.44, 6.32, 17.14], [-4.48, 5.18, 6.76], [-5.97, 3.56, 7.18], [-2.99, 5.82, 7.18], [-4.48, 2.91, 8.68], [-4.48, 5.17, 9.05], [-5.97, 3.47, 9.35], [-2.99, 4.59, 10.66], [-4.48, 2.88, 10.98], [-4.48, 5.14, 11.31], [-4.48, 6.26, 12.61], [-2.99, 4.57, 12.94], [-4.48, 2.86, 13.28], [-4.48, 3.99, 14.6], [-4.48, 6.26, 14.94], [-2.99, 4.57, 15.28], [-3.02, 5.63, 16.76], [-4.5, 3.96, 16.79], [-4.54, 6.33, 17.33], [0.0, 1.21, 6.76], [-0.0, 3.56, 7.18], [-16.42, 9.78, 7.18], [-16.42, 10.84, 8.68], [0.0, 1.21, 9.05], [0.0, 3.47, 9.35], [-16.42, 8.56, 10.66], [-16.42, 10.81, 10.98], [0.0, 1.17, 11.31], [0.0, 2.3, 12.61], [-16.42, 8.53, 12.93], [-16.42, 10.79, 13.27], [-17.9, 7.95, 14.58], [0.01, 2.27, 14.92], [-16.41, 8.5, 15.27], [-16.4, 9.58, 16.69], [-16.4, 11.83, 16.78], [0.02, 2.23, 17.34], [-1.49, 5.18, 6.76], [-2.99, 3.56, 7.18], [-1.49, 1.85, 7.18], [-1.49, 2.91, 8.68], [-1.49, 5.17, 9.05], [-2.99, 3.47, 9.35], [-0.0, 4.59, 10.66], [-1.49, 2.88, 10.98], [-1.49, 5.14, 11.31], [-2.99, 2.3, 12.61], [0.0, 4.57, 12.94], [-1.49, 2.86, 13.28], [-1.49, 3.99, 14.58], [-2.98, 2.29, 14.93], [0.01, 4.55, 15.25], [-1.49, 1.69, 16.6], [-1.45, 3.94, 16.76], [-3.01, 2.28, 17.28], [-14.15, 8.05, 29.09], [-11.9, 7.07, 29.15], [-12.27, 9.53, 29.14], [-14.52, 10.57, 29.12], [-12.34, 5.75, 27.16], [-14.58, 6.73, 27.14], [-14.95, 9.2, 27.11], [-12.71, 8.22, 27.1], [-13.51, 9.38, 25.08], [-11.27, 8.39, 25.09], [-13.14, 6.89, 25.1], [-15.37, 7.9, 25.09], [-11.71, 7.1, 23.04], [-13.94, 8.07, 23.04], [-14.32, 10.55, 23.07], [-12.07, 9.58, 23.04], [-14.39, 6.75, 20.99], [-12.14, 5.81, 21.02], [-12.52, 8.28, 20.98], [-14.75, 9.28, 21.04], [-11.05, 8.51, 18.93], [-13.4, 9.46, 18.52], [-15.24, 7.95, 19.14], [-12.98, 7.01, 19.0], [-0.71, 2.1, 29.09], [-16.38, 9.05, 29.15], [1.16, 3.58, 29.14], [-1.09, 4.62, 29.12], [-16.81, 7.73, 27.16], [-1.14, 0.78, 27.14], [-1.51, 3.25, 27.11], [0.73, 2.28, 27.1], [-0.08, 3.43, 25.08], [-15.75, 10.38, 25.09], [0.29, 0.94, 25.1], [-1.94, 1.95, 25.09], [-16.18, 9.08, 23.08], [-0.52, 2.12, 23.05], [-0.89, 4.58, 23.04], [-16.56, 11.56, 23.06], [-0.96, 0.8, 20.98], [-16.64, 7.79, 21.08], [-17.01, 10.24, 21.06], [-1.32, 3.28, 20.97], [-15.62, 10.45, 19.07], [0.09, 3.49, 18.95], [-1.69, 1.95, 18.75], [-17.41, 8.93, 19.02], [-5.19, 4.08, 29.09], [-2.94, 3.1, 29.15], [-3.32, 5.56, 29.14], [-5.57, 6.6, 29.12], [-3.38, 1.78, 27.16], [-5.62, 2.76, 27.14], [-5.99, 5.23, 27.11], [-3.75, 4.26, 27.1], [-4.55, 5.42, 25.08], [-2.31, 4.43, 25.09], [-4.19, 2.93, 25.1], [-6.42, 3.94, 25.09], [-2.74, 3.1, 23.08], [-4.99, 4.1, 23.09], [-5.37, 6.58, 23.05], [-3.12, 5.6, 23.06], [-5.42, 2.77, 21.04], [-3.16, 1.78, 21.01], [-3.55, 4.23, 21.1], [-5.77, 5.24, 21.05], [-2.19, 4.48, 18.98], [-4.33, 5.35, 19.06], [-6.17, 3.85, 18.92], [-3.95, 2.92, 19.06], [-9.67, 6.06, 29.09], [-7.42, 5.08, 29.15], [-7.79, 7.55, 29.14], [-10.05, 8.59, 29.12], [-7.86, 3.77, 27.16], [-10.1, 4.74, 27.14], [-10.47, 7.22, 27.11], [-8.23, 6.24, 27.1], [-9.03, 7.4, 25.08], [-6.79, 6.41, 25.09], [-8.66, 4.91, 25.1], [-10.89, 5.92, 25.09], [-7.23, 5.1, 23.06], [-9.46, 6.1, 23.05], [-9.84, 8.57, 23.05], [-7.59, 7.59, 23.02], [-9.89, 4.77, 20.99], [-7.66, 3.8, 20.92], [-8.02, 6.22, 21.01], [-10.27, 7.28, 21.02], [-6.49, 6.34, 19.01], [-8.79, 7.41, 19.05], [-10.74, 5.96, 19.03], [-8.44, 5.0, 18.79]], "largest_force_eV_per_A": 0.017}, "run_times": ["structure search with the learned potential PET-MAD and D3 (222 atoms): 459 s on 16 vCPUs (AMD EPYC).", "r²SCAN+rVV10 relaxation of a slab in our DFT code, 3 runs (96 to 222 atoms): 164 to 873 s each on 16 vCPUs (Intel Xeon).", "r²SCAN+rVV10 single point of a slab in our DFT code (222 atoms): 272 s on 60 vCPUs (AMD EPYC).", "r²SCAN+rVV10 single point of a slab in our DFT code, 2 runs (96 to 126 atoms): 79 to 158 s each on 16 vCPUs (AMD EPYC)."]}